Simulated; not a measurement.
{"title": "the dangling bond of (*Ge)₃Ge• taking I from CF₃I, on Ge(111), with one H on each top Ge atom", "sort": "a dangling bond's halogenation", "process": "chemical etching, by neutral molecules or atoms in a vacuum, with no ions, light or solvent", "equation": "(*Ge)₃Ge• + CF₃I(g) → (*Ge)₃GeI + CF₃(g)", "notation": "A star marks an atom that is bound to the rest of the solid, a dot a dangling bond, and (g) one molecule or atom in the gas.", "surface": "Ge(111), with one H on each top Ge atom. On the reacting Ge atom, H was taken off, which leaves a dangling bond.", "molecules": ["CF₃I, trifluoroiodomethane"], "series": [{"series": "A dangling bond takes a halogen from a molecule (the surface: Ge(111), with one H on each top Ge atom; the site: 1; the atom's end groups: none; the atom's bonds to the solid: 3)", "what_changes": "the etchant", "here": "CF₃I"}, {"series": "A dangling bond takes a halogen from a molecule (the etchant: CF₃I; the atom's end groups: none; the atom's bonds to the solid: 3)", "what_changes": "the surface and its site", "here": "Ge(111), with one H on each top Ge atom; site 1; (*Ge)₃Ge"}], "method": {"slab": "The slab was cut from the bulk crystal, with 3 bilayers and an H-capped back. The lowest bilayer and its H are held. For this record DFT relaxed all but the 27 held atoms of the slab's 71 (Ge₅₄H₁₇), in a periodic cell of 12.00 by 12.00 Å at 120° (1.25 nm²) that is 30 Å high. The cell's sides and the held atoms' places were set beforehand, with our DFT code, another plane-wave PAW code.", "dft": "Plane-wave PAW DFT in VASP 6.6.1, with a cutoff of 500 eV, a 2×2 mesh of k-points shifted from Γ by 0.5 and 0.5 of a step, Gaussian smearing of 0.01 eV and a dipole correction. Each gas is one molecule in a box, at the same cutoff. The PAW datasets are VASP's C_GW_new, F_GW_new, Ge_GW, Ge_d, H_GW and I, whose projectors are applied in real space on slabs. Of an element's two, the one with the d shell as valence is for its atoms in the bonds that the search named, those that leave, those bound to N, O or F before the step, and a gas's. Structures were converged on r²SCAN+rVV10's own forces, to 0.045 eV/Å unless a doubt says otherwise, by our optimiser, in which a learned potential only chooses the next point. Each energy is then a single point from a fresh start, with its total moment held at a whole number. Where a closed shell on a slab had orbitals that polarise easily, or a narrow gap, a start with opposed moments was tried too, and a triplet if that won, if the gap was narrow or, in r²SCAN+rVV10, if one atom had filled and empty levels close together. A molecule with a small gap was tried at other total moments. Other methods began from r²SCAN+rVV10's moments, and on a slab kept an open shell's total. The lowest state is given, and that search can miss a lower one. The values in HSE06-D3(BJ), rev-vdW-DF2 and RPBE are such single points on r²SCAN+rVV10's structures, and not those methods' own minima or saddles. RPBE has no dispersion term, so can put a state that dispersion binds, as it does a large adsorbed molecule, far too high. Short launches in RPBE start each run, seed its spins, and print the charges of r²SCAN+rVV10's orbitals, which they then hold still. Their energies and forces, of which VASP can warn, aren't used. HSE06's exact exchange is on VASP's coarser grid (PRECFOCK = Fast), which by an estimate puts about 1% of such cases off by 0.02 to 0.05 eV, or over 10% of a small value.", "search": "Paths were searched with the potential PET-MAD (PET-MAD-S 1.6, learned from r²SCAN without spin), with D3(BJ) added. From 1 choice of reacting atoms it relaxed 112 poses with the bonds half made, tried to climb from 20 of them to saddles, and drove the bonds from 10 other starts, and found 11 paths, repeats included. One of the lowest paths was then tried in DFT. A lower path, or another reaction altogether, may exist. Any barrier between the gas and the path's start wasn't searched for in DFT. Beside those counts, a second search from 40 new starts, with another learned potential, offered DFT one further path. The path that is given came from it. The lowest product was also sought by a second search, from new starts.", "clusters": "A value “on a cluster” is the slab's in HSE06-D3(BJ), plus the named method's less HSE06-D3(BJ)'s on CH9F3Ge4I, which is cut from each structure around the reacting atoms, with H on its 9 cut bonds. A gas is its own cluster. Those runs are PySCF's, all-electron and scalar-relativistic (X2C), with density fitting and no counterpoise correction. The functionals are in x2c-TZVPPall with added diffuse functions, and the VV10 and rVV10 terms are evaluated on densities that were converged without them. Whatever the cluster leaves out, such as most of a molecule's binding by dispersion, stays the hybrid's. As a test of the cut, the change from r²SCAN+rVV10 to HSE06-D3(BJ) in the reaction energy differs by 0.08 eV between cluster and slab, or 16% of that value. In six steps of deposition, ωB97M-V's values on a cluster lay a mean 0.07 eV (6%) from its values on the whole slab in our DFT code, mostly binding more, and 0.19 eV (25%) for one adsorption.", "zero_point_terms": "They are harmonic, from the vibrations of 9 atoms at and around the reacting bonds, with all the others held. DFT's are from central differences of 0.03 Å, which soften the turning of an X–H, so that a free H₂'s or HF's reads up to about 200i cm⁻¹. "}, "known_errors": ["For five abstractions of H from silanes and germane by H or Br atoms in the gas, whose measured activation energies are 0.03 to 0.22 eV, r²SCAN+rVV10 and HSE06-D3(BJ) gave no barrier, and CCSD(T) on r²SCAN+rVV10's paths was 67% too low, so all missed our mark. These checks, and any counts of repeated searches, are from calculations in our DFT code, another code. The quickest 26 of 28 steps that were searched afresh in both codes had the same sort of outcome, though in one a search found only a part of the path. Their r²SCAN+rVV10 barriers and other energies differed by a mean 0.018 eV (under 2%), and by at most 0.05 eV but for two reaction energies (0.13 and 0.28 eV), whose searches probably found different products. The other 2 weren't compared.", "In a random 44 steps with a whole barrier, a harder search from another seed moved that by a mean 0.04 eV (3%), and lowered no highest saddle by over 0.05 eV, but in two it found only a barrier 0.3 or 0.5 eV (5 or 48%) higher. Of eight with a partial or stray path, it lowered one by 1.05 eV (75% of those barriers' mean). Of 11 with no barrier, it gave a saddle in one. ", "Energies are electronic ones, extrapolated to no smearing, with no zero-point, thermal or entropy terms and no spin–orbit coupling. They hold for this slab and coverage, and the slab's size wasn't varied for this case."], "doubts": ["Semilocal DFT spreads an unpaired electron too widely, which usually lowers a radical's barriers, and can remove them."], "reacting_bonds": {"mechanism_searched": "The reacting Ge atom takes I from the molecule, whose rest leaves as a radical.", "site_and_mechanism": "directly", "bonds_to_form": ["Ge46–I76"], "bonds_to_break": ["I76–C72"]}, "outcome": "No barrier was found along this path. DFT followed it downhill to the reacted state. It starts 0.04 eV below the reactants apart, with the gas's nearest atom 4.3 Å from one of the surface's. The gas can also stay whole, as the adsorbed complex, and the barrier from that is unknown. The step's largest rise is from the path's end to the products apart.", "values": [{"quantity": "barrier from the path's start to its end", "definition": "No saddle was found, in r²SCAN+rVV10. The other methods didn't test that.", "eV": {"r²SCAN+rVV10": 0.0}}, {"quantity": "largest rise", "definition": "Each method's own largest rise from one state to a later one, between the reactants and the products, among the states that it calculated. In r²SCAN+rVV10 it's from the path's end to the products apart.", "eV": {"r²SCAN+rVV10": 0.1, "HSE06-D3(BJ)": 0.06, "rev-vdW-DF2": 0.14, "RPBE": 0.0, "ωB97M-V on a cluster": 0.04}, "agreement": "The slab's 3 methods with dispersion span 0.08 eV.", "zero_point_term_to_add_eV": {"r²SCAN+rVV10": -0.01}}, {"quantity": "adsorption energy", "definition": "The energy of the adsorbed complex less that of the reactants apart. It's negative where the gas binds, before it reacts. Only places near the reacting sites were searched.", "eV": {"r²SCAN+rVV10": -0.3, "HSE06-D3(BJ)": -0.38, "rev-vdW-DF2": -0.32, "RPBE": 0.14, "ωB97M-V on a cluster": -0.34}, "agreement": "The slab's 3 methods with dispersion agree on the sign, and span 0.08 eV, or 27% of r²SCAN+rVV10's value. RPBE, without dispersion, has the opposite sign to r²SCAN+rVV10.", "zero_point_term_to_add_eV": {"r²SCAN+rVV10": 0.01}}, {"quantity": "reaction energy", "definition": "The energy of the products apart less that of the reactants apart. It's negative where the step releases energy. The surface after was relaxed from this path's end, and may not be in its lowest form.", "eV": {"r²SCAN+rVV10": -0.48, "HSE06-D3(BJ)": -0.63, "rev-vdW-DF2": -0.31, "RPBE": -0.14, "ωB97M-V on a cluster": -0.44}, "agreement": "The slab's 3 methods with dispersion agree on the sign, and span 0.32 eV, or 67% of r²SCAN+rVV10's value. RPBE, without dispersion, has the same sign as r²SCAN+rVV10.", "zero_point_term_to_add_eV": {"r²SCAN+rVV10": -0.03}}, {"quantity": "reaction energy before anything leaves", "definition": "The energy of the path's end less that of the reactants apart.", "eV": {"r²SCAN+rVV10": -0.58, "HSE06-D3(BJ)": -0.69, "rev-vdW-DF2": -0.45, "RPBE": -0.13, "ωB97M-V on a cluster": -0.49}, "agreement": "The slab's 3 methods with dispersion agree on the sign, and span 0.24 eV, or 41% of r²SCAN+rVV10's value. RPBE, without dispersion, has the same sign as r²SCAN+rVV10.", "zero_point_term_to_add_eV": {"r²SCAN+rVV10": -0.02}}, {"quantity": "desorption energy of what leaves", "definition": "The energy of the products apart less that of the path's end. It includes the surface's relaxation afterwards, and no barrier to it was searched for.", "eV": {"r²SCAN+rVV10": 0.1, "HSE06-D3(BJ)": 0.06, "rev-vdW-DF2": 0.14, "RPBE": -0.02, "ωB97M-V on a cluster": 0.04}, "agreement": "The slab's 3 methods with dispersion agree on the sign, and span 0.08 eV.", "zero_point_term_to_add_eV": {"r²SCAN+rVV10": -0.01}}], "notes": ["A separate search over sites and conformers found no product of this equation alone that lies more than 0.05 eV below this path's."], "states": {"about": "All of these are r²SCAN+rVV10's, unless a key names another method. An atom's number is its place in the cell, and a bonded neighbour is any atom within about 1.3 times the sum of the covalent radii, which at a saddle can be a mere contact. Energies count from the surface before the step, with any arriving gas far away. An atom's moment is that within its Voronoi cell. A slab's gap and edges are those of the whole thin slab at its k-points, surface states and underside included, so they aren't the material's own. Those points omit Γ, so they can overstate even the slab's gap, and serve only to compare states. Where a molecule has no bound empty level, its LUMO is a state of its box. The dipole is the whole cell's, and is positive where its positive end is on top. Bader's charges are left out where their basins were doubtful, and on a slab with covalent bonds between like atoms, where their signs can mislead. Hirshfeld's are on another scale, and are usually several times smaller. ", "in_order": [{"state": "the surface before the step", "is": "a minimum", "bonded_neighbours_Å": {"Ge46": "Ge39 2.44, Ge40 2.44, Ge37 2.44"}, "hirshfeld_charges_e": {"Ge46": 0.01}, "moments_muB": {"cell": 1.0, "Ge46": 0.6}, "gap_eV": {"r²SCAN+rVV10": 0.54, "HSE06-D3(BJ)": 0.88}, "band_edges_from_the_vacuum_eV": {"r²SCAN+rVV10": {"highest_filled": -4.71, "lowest_empty": -4.16}, "HSE06-D3(BJ)": {"highest_filled": -4.88, "lowest_empty": -4.0}}, "dipole_e_Å": -0.03}, {"state": "the arriving gas", "is": "a molecule of CIF₃", "lengths_Å": {"I76–C72": 2.16}, "bonded_neighbours_Å": {"C72": "F74 1.33, F75 1.33, F73 1.33, I76 2.16", "I76": "C72 2.16"}, "hirshfeld_charges_e": {"C72": 0.25, "I76": 0.01}, "homo_lumo_gap_eV": {"r²SCAN+rVV10": 4.69, "HSE06-D3(BJ)": 5.58}}, {"state": "the adsorbed complex", "is": "a minimum off the path, the lowest that was found with the gas whole, which may lie at another site", "energy_eV": -0.3, "lengths_Å": {"I76–C72": 2.17, "I76–Ge46": 3.68, "I76–H67": 3.43}, "bonded_neighbours_Å": {"Ge46": "Ge40 2.43, Ge39 2.44, Ge37 2.44", "H67": "Ge50 1.55", "C72": "F74 1.33, F73 1.33, F75 1.33, I76 2.17", "I76": "C72 2.17"}, "hirshfeld_charges_e": {"Ge46": -0.01, "H67": -0.07, "C72": 0.26, "I76": 0.07}, "moments_muB": {"cell": 1.0, "Ge46": 0.54}, "gap_eV": {"r²SCAN+rVV10": 0.68, "HSE06-D3(BJ)": 1.01}, "dipole_e_Å": 0.02}, {"state": "the path's start", "is": "no minimum, but the point from which DFT's free relaxation began, as the potential's search placed it", "lengths_Å": {"Ge46–I76": 4.27, "I76–C72": 2.17}}, {"state": "the path's end", "is": "a minimum", "energy_eV": -0.58, "lengths_Å": {"Ge46–I76": 2.59, "I76–C72": 3.06}, "bonded_neighbours_Å": {"Ge46": "Ge39 2.44, Ge40 2.44, Ge37 2.44, I76 2.59", "C72": "F75 1.32, F74 1.32, F73 1.32", "I76": "Ge46 2.59"}, "hirshfeld_charges_e": {"Ge46": 0.05, "C72": 0.24, "I76": -0.08}, "moments_muB": {"cell": 1.0, "C72": 0.66}, "gap_eV": {"r²SCAN+rVV10": 1.27, "HSE06-D3(BJ)": 1.59}, "dipole_e_Å": -0.26}, {"state": "the surface after the step", "is": "a minimum", "lengths_Å": {"Ge46–I76": 2.57}, "bonded_neighbours_Å": {"Ge46": "Ge39 2.44, Ge40 2.44, Ge37 2.44, I76 2.57", "I76": "Ge46 2.57"}, "hirshfeld_charges_e": {"Ge46": 0.05, "I76": -0.08}, "gap_eV": {"r²SCAN+rVV10": 1.49, "HSE06-D3(BJ)": 1.82}, "band_edges_from_the_vacuum_eV": {"r²SCAN+rVV10": {"highest_filled": -4.95, "lowest_empty": -3.46}, "HSE06-D3(BJ)": {"highest_filled": -5.14, "lowest_empty": -3.32}}, "dipole_e_Å": -0.18}, {"state": "the leaving gas", "is": "a molecule of CF₃", "bonded_neighbours_Å": {"C72": "F75 1.32, F73 1.32, F74 1.32"}, "hirshfeld_charges_e": {"C72": 0.25}, "moments_muB": {"molecule": 1.0, "C72": 0.74}, "homo_lumo_gap_eV": {"r²SCAN+rVV10": 3.85, "HSE06-D3(BJ)": 4.78}}]}, "structures": {"about": "Positions in Å of the reacting groups and the atoms that hold them, with the vacuum along +z. The minima and saddles are r²SCAN+rVV10's. The slab is periodic in its plane, so two bonded atoms may be printed a cell apart.", "the path's start": "Ge37 2.08 8.03 14.11; Ge39 4.01 4.69 14.10; Ge40 5.95 8.04 14.11; Ge46 4.01 6.92 15.17; C72 3.98 6.93 21.61; F73 4.81 6.00 22.09; F74 4.35 8.11 22.07; F75 2.75 6.66 22.06; I76 4.00 6.92 19.43", "the path's end": "Ge37 1.98 8.09 14.06; Ge39 4.00 4.59 14.05; Ge40 6.03 8.10 14.05; Ge46 4.01 6.92 14.76; C72 4.13 6.78 20.40; F73 4.95 5.81 20.75; F74 4.57 7.95 20.84; F75 2.90 6.54 20.82; I76 4.05 6.89 17.35"}, "run_times": ["search for the step's paths with the learned potential PET-MAD and D3(BJ) (76 atoms): 953 s on 16 vCPUs (Intel Xeon).", "starts for a second search with the learned potential PET-MAD and D3(BJ) (76 atoms): 205 s on 8 vCPUs (Intel Xeon).", "searches for saddles and their ends with a learned potential, and not DFT (76 atoms): 24 s on one shared H100.", "single points on a second search's paths with the learned potential PET-MAD and D3(BJ) (76 atoms): 65 s on 4 vCPUs (AMD EPYC).", "search for the lowest product with the learned potential PET-MAD and D3(BJ) (76 atoms): 85 s on 16 vCPUs (AMD EPYC).", "first guesses at the step's saddles with the learned potential PET-MAD and D3(BJ) (76 atoms): 247 s on 16 vCPUs (AMD EPYC).", "relaxations with a learned potential, and not DFT (72 atoms): 11 s on one shared H100.", "checks of the proposed structures with the learned potential PET-MAD and D3(BJ) (76 atoms): 29 s on 8 vCPUs (AMD EPYC).", "single points of a molecule or a capped cluster in HSE06-D3(BJ), ωB97M-V, r²SCAN+rVV10, in a triple-zeta basis, in PySCF, 4 runs (4 to 14 atoms): 82 to 238 s each on 8 vCPUs (AMD EPYC, Intel Xeon).", "single points of a molecule or a capped cluster in HSE06-D3(BJ), ωB97M-V, r²SCAN+rVV10, in a triple-zeta basis, in PySCF, 2 runs (18 atoms): 498 to 516 s each on 16 vCPUs (Intel Xeon)."]}